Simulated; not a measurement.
{"formula": "Sr6Br7Cl5", "space_group": "Amm2", "property": "spin–orbit splittings at the band edges", "method": {"name": "r²SCAN with spin–orbit coupling", "program": "dft", "known_error": "In our tests on 11 semiconductors with no atom heavier than tellurium, r²SCAN's split-off energies were typically 5% under the measured ones (in Carrier and Wei, arXiv:cond-mat/0403409), while its gaps are usually too narrow, and its spin splittings have had only one test against measurement (Sakano et al., arXiv:1205.3005)."}, "notes": ["The bands, and so the gap, were made self-consistent with spin–orbit coupling, with no atom moved.", "The remaining notes are on the crystal's structure and ground state.", "The gap of a halide in r²SCAN+rVV10 is typically 25 to 35% too narrow, by our tests."], "structure": {"cell": {"a": 13.684, "b": 10.05, "c": 9.439}, "sites": [["Sr", "2a", 0, 0, 0], ["Sr", "2b", 0.5, 0, 0.4885], ["Sr", "4c", 0.1716, 0, 0.4803], ["Sr", "4c", 0.3336, 0, 0.9845], ["Br", "2a", 0, 0, 0.6849], ["Br", "4e", 0.5, 0.1988, 0.9815], ["Br", "8f", 0.1676, 0.1985, 0.9973], ["Cl", "2a", 0, 0, 0.3002], ["Cl", "4c", 0.3336, 0, 0.6792], ["Cl", "4c", 0.3374, 0, 0.2906]], "relaxed_in": "r²SCAN+rVV10", "starting_structure": "a calculated one from the Alexandria database"}, "values": {"r²SCAN_gap_without_the_coupling_eV": 5.36, "r²SCAN_gap_with_the_coupling_eV": 5.31, "valence_top_at": "Γ", "conduction_bottom_at": "Γ", "valence_spin_splitting_meV": 0, "valence_spin_splitting_coefficient_α_eV_Å": "under 0.05", "conduction_spin_splitting_meV": 0, "conduction_spin_splitting_coefficient_α_eV_Å": "under 0.05"}, "ground_state": {"method": "r²SCAN+rVV10", "program": "dft", "energy_above_hull_meV_per_atom": 99, "magnetic_order": "none"}, "notes_on_the_results": {"notes": ["Without the coupling, neither edge is a threefold level that lies clear of the other bands, so no split-off energy is given.", "Spins at the valence edge: the band's two branches lie within 1 meV of each other. Near Γ they have no splitting that is linear in k, or one with a coefficient under 0.05 eV Å. The fit gives about 0.030, which is too small to be resolved here.", "Spins at the conduction edge: the band's two branches lie within 1 meV of each other. Near Γ they have no splitting that is linear in k, or one with a coefficient under 0.05 eV Å."]}, "run_times": {"this_property": ["r²SCAN single point, 2 runs (18 atoms): 18 s (16 k-points) and 36 s (64 k-points) on 4 vCPUs (Intel Xeon).", "r²SCAN single point with band energies (18 atoms, 16 k-points, bands at 44 k-points): 34 s on 16 vCPUs (Intel Xeon).", "r²SCAN single point with band energies (18 atoms, 16 k-points, bands at 5 k-points): 30 s on 4 vCPUs (Intel Xeon).", "r²SCAN+SOC single point with band energies (18 atoms, 16 k-points, with a search for the band edges over many further k-points): 5.8 min on 16 vCPUs (Intel Xeon).", "Together these used 1.8 vCPU-hours."]}}